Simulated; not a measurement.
{"formula": "Ca2CeZrP4", "space_group": "P2/m", "property": "effective masses", "method": {"name": "r²SCAN without spin–orbit coupling or phonons, as the bare bands' conductivity masses, averaged over each edge's carriers at 300 K", "program": "The DFT code and BoltzTraP2 26.3.1", "known_error": "We have no test on f bands, whose masses depend strongly on the functional."}, "notes": ["A carrier's mass is the harmonic mean over directions.", "The distance to the next band is the least at one k-point, among the states within 0.1 eV of the edge.", "The remaining notes are on the crystal's structure and ground state.", "r²SCAN leaves the 4f electron of trivalent Ce at the Fermi level, which can make an insulator a metal. A partly filled 4f shell has several states in r²SCAN, and a calculation can end in one that is up to 0.1 eV per atom above the lowest."], "caution": "Some of these results are doubtful; see the notes after them.", "values": {"electron_mass_mₑ": 0.29, "electron_masses_by_direction_mₑ": {"along b": 0.18, "at 3° from [101]": 0.24, "at 4° from [10−1]": 1.2}, "electron_density_of_states_mass_mₑ": 0.47, "effective_density_of_conduction_states_at_300_K_per_cm3": 8.1e+18, "conduction_bottom_at": "Γ", "distance_to_the_next_conduction_band_eV": 0.02, "hole_mass_mₑ": 0.63, "hole_masses_by_direction_mₑ": {"along b": 0.45, "along a": 0.66, "normal to the ab plane": 1.0}, "hole_density_of_states_mass_mₑ": 1.0, "effective_density_of_valence_states_at_300_K_per_cm3": 2.5e+19, "valence_top_at": "Γ", "distance_to_the_next_valence_band_eV": 0.0}, "structure": {"cell": {"a": 6.936, "b": 4.002, "c": 7.01, "beta": 109.05}, "sites": [["Ca", "1a", 0, 0, 0], ["Ca", "1e", 0.5, 0.5, 0], ["Ce", "1f", 0, 0.5, 0.5], ["Zr", "1g", 0.5, 0, 0.5], ["P", "2m", 0.2555, 0, 0.7294], ["P", "2n", 0.268, 0.5, 0.2747]], "relaxed_in": "r²SCAN", "starting_structure": "a calculated one from the Alexandria database"}, "ground_state": {"method": "r²SCAN", "program": "dft", "energy_above_hull_meV_per_atom": 14, "magnetic_order": "none"}, "notes_on_the_results": {"notes": ["Two bands meet at the valence top, to within 5 meV.", "The conduction band may be cerium's 4f, which r²SCAN misplaces.", "The remaining notes are on the crystal's structure and ground state.", "In r²SCAN, a gap as narrow as this crystal's is often half the real one, or less.", "Its Ce comes out tetravalent, with no moment, which is doubtful in a compound without N, O, F or Cl: in our tests Ce was trivalent in all 30 such compounds that had a gap and a measured structure, though most of their formulas ask for that. So the real crystal, if it exists, may have moments on Ce, and then a narrower gap or none, whatever the method's usual error."]}, "run_times": {"this_property": ["r²SCAN single point with band energies (8 atoms, 120 k-points, bands at 78 k-points): 16 s on 4 vCPUs (Intel Xeon).", "r²SCAN single point with band energies, 4 runs (8 atoms, 120 k-points): from 5 s to 15 s (both of those: bands at 320 k-points) on 16 vCPUs, summing to 42 s.", "BoltzTraP2, band interpolation and Boltzmann transport (8 atoms, 5 bands, 597 irreducible k-points): 8 s on 4 vCPUs (AMD EPYC).", "Together these used 13 vCPU-minutes."]}}